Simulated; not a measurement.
{"fragment": "CH3N", "formula": "CH3N", "face": "PtSi(011)", "about": "Part of a network of reactions for the thermal atomic layer deposition of PtSi on itself. The slab was cut from the crystal at rev-vdW-DF2's lattice (a = 5.657, b = 3.626, c = 5.967 Å), and is 8.2 Å thick, with its lowest 50% of atoms held and Si outermost. In rev-vdW-DF2 it had the lowest surface energy of 37 endings of 9 low-index faces that aren't polar, each in its smallest cell, at chemical potentials midway between those of the film's equilibria with its two neighbouring solids. In rev-vdW-DF2's tests of this slab with Cl, CO and an adatom, a finer k-mesh than the energies' moved an energy of adsorption by up to 0.02 eV (1.4%), and more held layers by 0.11 eV (9.7%), where the percentages are of those energies' mean size.", "method": "Plane-wave PAW DFT. rev-vdW-DF2 made the structures and vibrations, from starts that learned potentials proposed, and r²SCAN+rVV10, optB88-vdW and RPBE are single points on those structures. optB88-vdW is close kin to rev-vdW-DF2, so their agreement shows little, and RPBE has no dispersion, so it binds large fragments too weakly. A star marks what is adsorbed. Each fragment is alone in its cell on a clean face, where a film that grows is crowded and rough. Energies are electronic, with no zero-point energy unless they say so. The slab is Pt48Si48, with its lowest 48 atoms held, in a cell of 1.58 nm² by 25 Å, with a dipole correction. Its k-mesh is 2×2 shifted for structures and 2×2 shifted for energies, which are extrapolated from a Gaussian smearing of 0.2 eV. Each energy had a search for lower electronic states. rev-vdW-DF2's also tested for a magnet, and the other methods have spin only where it found one. Free molecules and solids were relaxed in rev-vdW-DF2 too, in cells and meshes of their own, and each method has one cutoff for them and the slab. Atoms count as bonded within 1.22 times the sum of their covalent radii plus 0.1 Å, and hollows of different stacking aren't told apart. Wavenumbers are with the slab held still, so by the reduced mass the stretch of a bond to one of its atoms is too low, by up to about half where that atom is much the lighter.", "search": "The learned potential PET-MAD relaxed 40 starts, which were made by docking it at random sites. It then tried 16 changes to the lowest. Another learned potential relaxed 96 more starts. DFT relaxed 5 of the proposed structures.", "known_errors": ["Against 9 binding energies of H, O and small molecules on Ru, Rh and Ir, derived from measurements, the mean absolute error was 0.33 eV (29% of the mean size) in rev-vdW-DF2, 0.49 (43%) in r²SCAN+rVV10, 0.33 (29%) in optB88-vdW and 0.29 (25%) in RPBE. In rev-vdW-DF2, all of them were too strong. RPBE's error is mostly that of NH₃ and two alkanes, which it binds too weakly or not at all. In rev-vdW-DF2, 7 differences between them of over 0.2 eV (0.61 on average) were 25% off, and 100% had the right sign. So rev-vdW-DF2 missed our pass mark (0.2 eV and 25%, with differences under 50% off and 85% right in sign). Trends between faces are barely tested. No measured case had a halogen, a precursor or a large ligand, or was on Mo or a compound.", "A random 75 early fragments were searched again, about three times as hard and from another seed. In rev-vdW-DF2 that found a state over 0.1 eV lower (3% of a mean formation energy) in 6 of them, by at most 0.8 eV. The larger ones among them had had about 50 to 65 starts on PET-MAD, where later ones have 112."], "first_starts_that_became_something_else_on_PET-MAD": {"HCN* + 2 H*": 3, "CH2N* + H*": 1}, "formation_energy_eV": {"reaction": "CH4(g) + NH3(g) → CH3N* + 2 H2(g)", "rev-vdW-DF2": 1.0, "r²SCAN+rVV10": 1.05, "optB88-vdW": 0.87, "RPBE": 1.56, "range": "0.69 eV, 62% of their mean size (0.18 eV without RPBE)", "signs": "agree"}, "in_rev-vdW-DF2": {"bonded": "N to 2 Si", "bonds_to_the_slab_Å": {"N5–Si(s)": [1.74, 1.8]}, "own_bonds_Å": {"C1–H2": 1.1, "C1–H3": 1.1, "C1–H4": 1.1, "C1–N5": 1.45}, "bader_charge_e": -1.36, "bader_charges_e": {"C1": 0.35, "H2": 0.02, "H3": 0.02, "H4": 0.03, "N5": -1.78}, "work_function_eV": {"clean": 5.07, "with_it": 4.71}, "largest_move_of_a_slab_atom_Å": 1.42, "wavenumbers_cm-1": "49 116 164 246 423 545 1080 1119 1123 1398 1430 1442 2914 2968 2995", "poses_and_their_eV_above_it_on_the_structures_mesh": [["N to 2 Si", 0.0], ["N to 1 Si", 0.41]], "structure_Å": "C1 0.00 0.00 2.76; H2 0.20 0.80 3.48; H3 -1.04 -0.33 2.88; H4 0.66 -0.85 2.99; N5 0.23 0.48 1.40; Si(s) 0.86 2.05 0.79; Si(s) -0.26 -0.17 -0.14"}, "notes_on_the_results": {"doubts": ["It moves an atom of the slab by 1.42 Å, so it doesn't simply lie on the face as that was cut."]}, "run_times": ["a search for a fragment's poses with the learned potential PET-MAD (101 atoms): 210 s on 16 vCPUs (AMD EPYC).", "relaxations with a learned potential, and not DFT (101 atoms): 22 s on one shared H100.", "rev-vdW-DF2 relaxation of a slab, 6 runs (96 to 101 atoms): 43 to 324 s each on 16 vCPUs (AMD EPYC, Intel Xeon).", "rev-vdW-DF2 single point on a slab, with a search for lower electronic states, 3 runs (96 to 101 atoms): 25 to 306 s each on 16 vCPUs (AMD EPYC).", "r²SCAN+rVV10 single point on a slab, with a search for lower electronic states, 2 runs (96 to 101 atoms): 137 to 184 s each on 16 vCPUs (AMD EPYC).", "optB88-vdW single point on a slab, with a search for lower electronic states, 2 runs (96 to 101 atoms): 42 to 52 s each on 16 vCPUs (AMD EPYC).", "RPBE single point on a slab, with a search for lower electronic states, 2 runs (96 to 101 atoms): 25 to 29 s each on 16 vCPUs (AMD EPYC).", "rev-vdW-DF2 force constants of an adsorbate by finite differences in the DFT code (101 atoms): 1,973 s on 16 vCPUs (Intel Xeon)."]}